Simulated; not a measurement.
{"formula": "La5Cu2Ga5", "space_group": "C2/m", "property": "optical response and colour of a metal", "method": {"name": "r²SCAN", "program": "dft", "known_error": "In our tests on 21 metals, its reflectance near 633 nm missed the measured one by 4 percentage points in the median, but by 19 to 28 in copper, TiN and AuAl₂, and in an earlier test by 38 in VN."}, "notes": ["The spectrum is that of independent particles, without local fields or spin–orbit coupling. The free electrons' damping isn't calculated, but taken as 0.1 eV. The transitions between bands are smeared by 0.1 eV, and their lifetimes, which would smooth peaks and dips, are left out.", "A reflectance is a flat surface's at normal incidence, and the colour is that of its mirror reflection in daylight. They and ε are means over polarisations. The film is free-standing and has that mean ε, and the sunlight is AM1.5G. The sphere is far smaller than the wavelength, and a value for a range is a mean over photon energy.", "r²SCAN misplaces the f levels of La, so the transitions from or to them are unreliable.", "The lowest plasmon is taken as the first energy at which ε₁ rises through zero with an ε₂ under 2, or under 5 if that zero is sharp. The strongest peak of energy loss can lie far higher. Over 8 eV ε₁ often grazes zero, so the plasmon can be many eV wide, and another zero could have counted. Its energy hasn't been tested against measurement."], "values": {"unscreened_plasma_energy_of_free_electrons_eV": 2.58, "least_unscreened_plasma_energy_over_polarisations_eV": 1.91, "polarisation_of_plasmon_and_onset": "in the direction in which the crystal conducts best", "lowest_plasmon_eV": 12.58, "interband_onset_eV": null, "reflectance_percent": {"450 nm": 50, "550 nm": 52, "633 nm": 54, "650 nm": 55}, "permittivity_at_633_nm": {"ε1": -3.0, "ε2": 17}, "interband_ε2": {"0.5 eV": 82, "0.75 eV": 57, "1 eV": 38, "1.25 eV": 27, "1.5 eV": 20, "2 eV": 16, "3 eV": 10, "5 eV": 7.4}, "plasmonic_quality_−ε1/ε2_at_633_nm": 0.18, "colour_CIELAB": {"L*": 78, "a*": 1, "b*": 2, "C*": 2}, "sunlight_absorbed_by_an_opaque_piece_percent": 41, "daylight_through_a_10_nm_film_percent": 29, "width_of_hyperbolic_range_eV": 0.0, "absorption_of_a_small_sphere_in_water_um2_per_um3": {"400 to 700 nm": 21, "700 to 1350 nm": 6.1}, "mean_interband_ε2_from_800_to_2500_nm": 42}, "structure": {"cell": {"a": 15.671, "b": 4.269, "c": 11.403, "beta": 127.96}, "sites": [["La", "2a", 0, 0, 0], ["La", "4i", 0.2942, 0, 0.4017], ["La", "4i", 0.3741, 0, 0.1909], ["Cu", "4i", 0.4012, 0, 0.7463], ["Ga", "2c", 0, 0, 0.5], ["Ga", "4i", 0.0671, 0, 0.3396], ["Ga", "4i", 0.3092, 0, 0.8687]], "relaxed_in": "r²SCAN", "starting_structure": "a calculated one from the Alexandria database"}, "ground_state": {"method": "r²SCAN", "program": "dft", "energy_above_hull_meV_per_atom": 78, "magnetic_order": "none"}, "notes_on_the_results": {"notes": ["The free electrons' plasma energy is 2.58 eV (3.3 along b, 2.4 at 12° from c and 1.9 at 26° from a). The plasmon is given for light polarised in the direction in which the crystal conducts best. That polarisation's ε₁ first rises through zero at 4.50 eV, but with an ε₂ of 5.7 that is too damped to count as a plasmon. The lowest zero that is sharp, or has little loss, is the plasmon at 12.58 eV.", "For light polarised in the direction in which the crystal conducts best, the ε₂ of the transitions between bands is already over 1 at 0.3 eV, the lowest energy that is looked at, so no onset is given. A clear window, in which it stays under 1 just above the plasmon, is looked for only where the plasmon lies under 5 eV.", "At 633 nm, depending on the polarisation, the reflectance runs from 52 to 58%, a contrast of 7 points by the unrounded values.", "The absorption of a small sphere of it in water has no strong, clear peak between 0.5 and 5 eV, but rises to 61 μm² per μm³ by 5 eV. The sphere's plasmon needs ε₁ near −3.5 and a small ε₂.", "From 3.90 eV to 5.24 eV, ε₁ is negative for one polarisation and positive for another, and that is the widest of several such stretches. But to count as hyperbolic it has to be larger in size than ε₂ in both, and no such range is 0.05 eV wide. Within that stretch it comes nearest at 4.88 eV, where ε is −2.9 + 7.0i at 20° from c and 1.2 + 6.5i along b."]}, "run_times": {"this_property": ["r²SCAN single point with independent-particle optics (12 atoms, 240 k-points, 225 bands, k·p interpolation between the k-points): 3.3 min on 16 vCPUs (Intel Xeon)."]}}